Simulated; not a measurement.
{"formula": "FePtPaO6", "space_group": "P-31c", "property": "orbital make-up of the electronic states", "method": {"name": "r²SCAN+U (U = 2.5 eV on Fe), with Löwdin's projections of the states", "program": "our DFT code", "known_error": "In our tests on eleven compounds of Cr to Ni, VASP's U, which acts on other orbitals than our DFT code's, gave the d states 1 to 9 points more of the valence edge, in one made the lowest empty state another band's, and moved the d states' centre up by up to 0.4 eV and the anion's p down by up to 0.6 in the five where those were compared, while another choice of orbitals often changes a share by 10 to 60% of itself."}, "notes": ["Our DFT code projects the states on free atoms' orbitals, made orthogonal by Löwdin's method, and our own script averages over energy, so counts and shares are approximate.", "A shell's centre is the mean energy of the middle 80% of its filled states, over all its element's atoms, and its marks are the means around their 10% and 90% points. Its count includes its share of the bonds, so a formally empty shell has one too.", "What a shell has below the lowest energy that is counted, as in the 2s bands of N, O and F, is left out, so its count can be short.", "Energies are from the valence-band top, and states are counted down to −12 eV. A shell may have gaps between its marks, so its centre is a mean and needn't be a level. Weight in a distant band can pull a mark far out, and the centre too.", "The U lowers the filled states of the shell that it acts on and raises the empty ones, so these figures depend on its size.", "In reality the 5f states of Pa are much changed by spin–orbit coupling and by correlation, which are left out, so their figures are only a rough guide.", "The shares of the highest filled and the lowest empty state are means over any states that are degenerate with them. Those within 0.3 eV can differ, since a flatter band nearby can outweigh that state.", "The rest of the states lies in shells that aren't named, such as most elements' outer s, or in no orbital, as between the atoms. Most metals' empty p shells aren't projected on, so their neighbours' counts and shares take in part of that weight.", "The d shell of Pa is wide enough to take in part of the neighbours' states, so its weight in the filled states can be too high.", "These states are calculated without spin–orbit coupling, which would split Pt 5d.", "The remaining notes are on the crystal's structure and ground state.", "Few compounds of Pa have been made, so a missing competing phase is likelier than usual.", "In our tests on oxides, the gap in r²SCAN with a U missed measured ones by 0.5 eV on average, and was about as often too wide as too narrow.", "r²SCAN+U can choose the wrong magnetic order, or give one to a crystal that really has none."], "structure": {"cell": {"a": 5.271, "c": 8.957}, "sites": [["Fe", "2b", 0, 0, 0], ["Pt", "2c", "1/3", "2/3", 0.25], ["Pa", "2d", "2/3", "1/3", 0.25], ["O", "12i", 0.0227, 0.3382, 0.1238]], "relaxed_in": "r²SCAN+U (U = 2.5 eV on Fe)", "starting_structure": "a calculated one from the Alexandria database"}, "values": {"filled_shells": {"Fe 3d": {"electrons_per_atom": 5.6, "centre_eV": -6.18, "lower_mark_eV": -7.4, "upper_mark_eV": -2.3}, "Pt 5d": {"electrons_per_atom": 7.6, "centre_eV": -3.96, "lower_mark_eV": -6.4, "upper_mark_eV": -0.5}, "Pa 6d": {"electrons_per_atom": 1.5, "centre_eV": -4.08, "lower_mark_eV": -6.4, "upper_mark_eV": -1.5}, "Pa 5f": {"electrons_per_atom": 1.6, "centre_eV": -2.13, "lower_mark_eV": -4.9, "upper_mark_eV": -0.5}, "O 2p": {"electrons_per_atom": 4.8, "centre_eV": -2.99, "lower_mark_eV": -6.0, "upper_mark_eV": -0.7}}, "shares_within_0.3_eV_of_the_valence_band_top_percent": {"O 2p": 63, "Pt 5d": 25, "Pa 5f": 5, "Fe 3d": 4, "Pa 6d": 1, "the rest": 3}, "shares_within_0.3_eV_of_the_conduction_band_bottom_percent": {"Fe 3d": 58, "Pt 5d": 17, "O 2p": 16, "Pa 5f": 5, "Pa 6d": 1, "the rest": 3}, "shares_of_the_highest_filled_state_percent": {"O 2p": 63, "Pt 5d": 24, "Pa 5f": 8, "Fe 3d": 2, "Pa 6d": 1, "the rest": 3}, "shares_of_the_lowest_empty_state_percent": {"Fe 3d": 51, "Pt 5d": 21, "O 2p": 16, "Pa 5f": 9, "the rest": 4}}, "ground_state": {"method": "r²SCAN+U", "program": "our DFT code", "energy_above_hull_meV_per_atom": 135, "magnetic_order": "antiferromagnetic"}, "run_times": {"this_property": ["Our DFT code, r²SCAN+U single point with density of states (18 atoms, 108 k-points, 1,008-point k-mesh for the density of states, spin-polarised): 38 s on 16 vCPUs (AMD EPYC)."]}}